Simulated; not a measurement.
{"formula": "BiNiON", "space_group": "P4/nmm", "property": "band gap", "method": {"name": "HSE06, without phonons or spin–orbit coupling, but for the values that name the coupling", "program": "dft", "known_error": "In our tests HSE06 closed several narrow gaps, of up to 0.3 eV, and an optical one of 0.75 eV. A zero can also be false where the real crystal has a lower symmetry."}, "notes": ["The calculation keeps the crystal's symmetry, so it could miss a gap that needs orbitals or charges to order, or atoms to pair."], "structure": {"origin_choice": 2, "cell": {"a": 3.78, "c": 7.569}, "sites": [["Bi", "2c", 0.25, 0.25, 0.3268], ["Ni", "2a", 0.75, 0.25, 0], ["O", "2b", 0.75, 0.25, 0.5], ["N", "2c", 0.25, 0.25, 0.936]], "relaxed_in": "r²SCAN", "starting_structure": "a calculated one from the Open Quantum Materials Database"}, "values": {"band_gap_eV": 0.0, "band_gap_with_spin_orbit_eV": 0.0}, "ground_state": {"method": "r²SCAN", "program": "dft", "energy_above_hull_meV_per_atom": 421, "band_gap_eV": 0.0, "band_gap_with_spin_orbit_eV": 0.0, "magnetic_order": "none"}, "notes_on_the_results": {"notes": ["When HSE06 is made self-consistent with spin–orbit coupling, any gap is still under 0.05 eV."]}, "run_times": {"this_property": ["HSE06 single point with band energies (8 atoms, 128 k-points, bands at 3 k-points): 14 s on 16 vCPUs (AMD EPYC).", "HSE06 single point (8 atoms, 128 k-points): 14 s on 16 vCPUs (Intel Xeon).", "HSE06+SOC single point with band energies (8 atoms, 128 k-points, bands at 2 k-points): 2.7 min on 16 vCPUs (AMD EPYC).", "Together these used 51 vCPU-minutes."]}}